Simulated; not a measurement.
{"formula": "ZnSnAs2", "space_group": "I-42d", "property": "the elastic constants, and the bulk, shear and Young's moduli", "method": {"name": "small strains, starting from the crystal as relaxed in LDA", "program": "our DFT code", "run_in": "LDA", "as_run": ["Our DFT code strained the relaxed crystal, in LDA."], "in_general": "The cell is strained slightly along each independent direction, its atoms are relaxed, and the elastic constants are read from the stresses, in the ground state's own method and magnetic order. The moduli are Hill's means for a dense polycrystal at 0 K. They say how a perfect crystal gives at first, and nothing of when it yields or breaks. Our DFT code, VASP or ABINIT gives the forces and stresses, and our own scripts fit the constants to them. Outside our DFT code they also relax the atoms, and they correct VASP's stress for its cutoff."}, "notes": ["Our DFT code strained the relaxed crystal, in LDA."], "values": {"bulk_modulus_in_GPa": 66, "shear_modulus_in_GPa": 35, "Young's_modulus_in_GPa": 88}, "structure": {"cell": {"a": 5.782, "c": 11.618}, "sites": [["Zn", "4a", 0, 0, 0], ["Sn", "4b", 0, 0, 0.5], ["As", "8d", 0.2229, 0.25, 0.125]], "relaxed_in": "LDA", "starting_structure": "a measured one from the Crystallography Open Database"}, "notes_on_the_results": {"notes": ["Elastic constants in GPa (atoms relaxed under strains of about 2%, x along a and y in the plane of a and b): C₁₁ = 95.4, C₁₂ = 51.1, C₁₃ = 50.4, C₃₃ = 97.7, C₄₄ = 45.8, C₆₆ = 46.0.", "A polycrystal, by Hill's mean: bulk modulus 65.8 GPa, shear modulus 34.6 GPa, Young's modulus 88.3 GPa, Poisson's ratio 0.28."]}, "run_times": {"this_calculation": ["Our DFT code, LDA relaxation in a fixed cell for the elastic constants, 4 runs (8 atoms, 12×12×12 k-mesh): from 93 s (6 steps) to 3.5 min (5 steps) on 16 vCPUs, summing to 11 min."]}}